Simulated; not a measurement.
{"molecule": "Rh(NH2)", "what": "How amidorhodium ionises, takes up an electron and breaks into ions, in the gas", "formula": "H2NRh", "ligands": {"NH2": "amido"}, "about": "Each species is calculated as one molecule in vacuum, in its lowest form found. Molecules are chosen to fill series, and some have never been made.", "series": ["The ions of M(NH2), in the gas", "The ions of RhX, in the gas", "The ions of RhFₙ(NH2), in the gas", "The ions of RhClₙ(NH2), in the gas", "The ions of Rh(NH2)ₙ, in the gas", "Ions by the loss of NH2 from M(NH2), in the gas", "Ions by the loss of X from RhX, in the gas", "Ions by the loss of NH2 from RhFₙ(NH2), in the gas", "Ions by the loss of NH2 from RhClₙ(NH2), in the gas", "Ions by the loss of NH2 from Rh(NH2)ₙ, in the gas"], "method": {"program": "PySCF 2.15.1, with density fitting. Our own code converges most of its orbitals, by direct minimisation, moves the atoms, and does some of its sums in a faster order.", "structures": "Relaxed in ωB97X-D3(BJ) and def2-TZVP (def2-SVP on C and H past 12 atoms), with core potentials beyond Kr, and with diffuse s and p functions for an anion. Differences of its forces gave the harmonic vibrations. Hirshfeld's charges and spins rest on spherical, spin-restricted Hartree–Fock atoms in their ground configurations, with fractional fillings.", "search": "A neutral's shapes, conformers and spins were searched with the learned potential OrbMol-v2, and then with DFT. Each ion was relaxed in its likely spins, first in def2-SVP, from the neutral's structure, from forms that the potential proposed and, with up to 8 atoms, from stretched and bent ones. It's the lowest form that any start reached, even if its bonds changed. Other isomers weren't searched for, and may lie lower.", "energies": "Differences of single points on those structures, with all electrons and scalar relativity (X2C), in x2c-TZVPPall with diffuse s, p and d functions (on H, x2c-TZVPall with a diffuse s). Each electronic state is the lowest found in ωB97X-D3(BJ), and the other methods start from it. Open shells are unrestricted, and so is a singlet where that was found to lower it. The main method is ωB97M-V, whose VV10 term is added after convergence, and B2GP-PLYP is a double hybrid. Each species has the spin that is lowest in ωB97M-V, unless all three other functionals put another lower. PBE0, and r²SCAN more so, tend to spread a hole or an extra electron too widely, which makes such ions too stable. An anion counts only if it holds its electron, in ωB97M-V and at its own structure, since the energy of one that doesn't depends on the basis.", "CCSD(T)": "On BHandHLYP's determinant of the same state, in x2c-QZVPPall with diffuse s to f functions (on H, x2c-TZVPPall with diffuse s and p). The empty orbitals are cut to the natural ones with fillings over about 10⁻⁴, and MP2 adds the rest. The valence is correlated, with the outer core of groups 1 to 12 and the filled d shell of groups 13 and 14. It isn't extrapolated to a complete basis.", "shared_terms": "Every method's value includes the same spin–orbit shift, from two-component X2C with Boettger's screening, in a split-valence basis, with 30% exact and 70% non-collinear Slater exchange, whose spin part is scaled where a transition metal's spin would otherwise change. In tests that scaling itself lowered a state by up to 0.14 eV (2% of an ionisation energy), and which states had it isn't recorded. The shift can also miss much of a degenerate level's lowering, which matters most in small radicals of heavy metals. Adiabatic values and thresholds are for 0 K, with the same unscaled zero-point energies. Vertical ones have none. An affinity is positive where the anion lies below the neutral.", "neutrals_whose_search_was_refined_in_PBE0-D3(BJ)_in_dft": ["NH2"]}, "checks_against_measurements": ["On 24 measured vertical ionisation energies of transition metals' compounds (d⁰ and d¹⁰ halides and oxides, metallocenes and two carbonyls), ωB97M-V is off by a mean of 0.22 eV (2.3%), which passes the limit of 5% that was set beforehand, as do its trends. It had no case like this one, so this counts as unchecked.", "On 23 measured adiabatic ionisation energies of transition metals' compounds (small oxides, carbonyls, Cp compounds and three monofluorides), ωB97M-V is off by a mean of 0.22 eV (2.9%), which passes the limit of 5% that was set beforehand, as do its trends. It had no case like this one, so this counts as unchecked.", "On 36 measured adiabatic electron affinities of transition metals' compounds (mostly oxides and carbonyls, with only two halides), ωB97M-V is off by a mean of 0.20 eV (9.8%), which passes the limit of 12% that was set beforehand, as do its trends. It had no case like this one, so this counts as unchecked.", "On 14 measured vertical detachment energies (two thirds of them of metal halides' closed-shell anions), ωB97M-V is off by a mean of 0.13 eV (2.7%), but that is too few to judge. It gave no value for 1 more. Its mean signed error is -2.0%, and its largest is 0.22 eV. Its differences between related molecules are 17% off, and 5 of the 5 that are clearly not zero have the right sign. The other methods' mean errors are PBE0-D3(BJ) 11.1% on 14, r²SCAN-D4 15.0% on 14, B2GP-PLYP-D3(BJ) 5.4% on 14, CCSD(T) 1.2% on 14.", "On 16 measured thresholds of dissociative ionisation (of halomethanes, three hydrides and three carbonyls), ωB97M-V is off by a mean of 0.25 eV (2.1%), which passes the limit of 3% that was set beforehand, as do its trends. It had no case like this one, so this counts as unchecked.", "Vertical affinities and the other thresholds have no check of their own."], "check_of_the_search": "120 of these molecules, of up to 25 atoms, were drawn at random and calculated again from other starts, with twice the search. Of 63 main-group ones, 59 kept their ionisation energies and adiabatic affinity within 0.05 eV (about 0.5% of an ionisation energy), and in 1 a value changed by over 0.2 eV or only one search found the ion. Of 57 with a transition metal, 54 kept their ionisation energies and adiabatic affinity within 0.05 eV (about 0.5% of an ionisation energy), and in none a value changed by over 0.2 eV or only one search found the ion.", "check_in_a_second_code": "Psi4 1.11 repeated ωB97M-V's single points for 56 small molecules drawn at random, from its own first guess and with no search for the electronic state. Of 99 adiabatic ionisation energies and affinities, 88 agree within 0.02 eV (about 0.2% of an ionisation energy, or 1% of an affinity), and 9 differ by over 0.1 eV. In 8 of those Psi4's total energies are the higher, as they would be if it stopped in a higher state. The median difference is 0.3 meV. ", "doubts": ["One determinant may give only part of the spin–orbit lowering of the free Rh, so thresholds that produce it may be too high.", "One determinant may give only part of the spin–orbit lowering of the free Rh⁺, so thresholds that produce it may be too high.", "One determinant may give only part of the spin–orbit lowering of the free Rh⁻, so thresholds that produce it may be too high.", "Some of these results are doubtful; see the notes after them."], "ionisation": {"vertical_ionisation_energy": {"eV": {"ωB97M-V": 7.51, "PBE0-D3(BJ)": 7.4, "r²SCAN-D4": 7.4, "B2GP-PLYP-D3(BJ)": 7.48, "CCSD(T)": 7.5}, "agreement": "They agree on its sign, and span 0.11 eV (1% of ωB97M-V's).", "of_which_eV": {"spin–orbit": -0.02}}, "adiabatic_ionisation_energy": {"eV": {"ωB97M-V": 7.52, "PBE0-D3(BJ)": 7.41, "r²SCAN-D4": 7.42, "B2GP-PLYP-D3(BJ)": 7.5, "CCSD(T)": 7.52}, "agreement": "They agree on its sign, and span 0.11 eV (1% of ωB97M-V's).", "of_which_eV": {"zero-point": 0.02, "spin–orbit": -0.02}}, "the_ion's_relaxation_from_the_neutral's_structure_in_ωB97M-V_eV": -0.01, "the_orbital_that_is_emptied_in_ωB97M-V": {"percent_on": {"Rh 4d": 100}, "rms_radius_Å": 1.0, "without_that_electron_it_is_a": "quartet"}}, "attachment": {"vertical_electron_affinity": {"eV": {"ωB97M-V": 0.54, "PBE0-D3(BJ)": 0.66, "r²SCAN-D4": 0.79, "B2GP-PLYP-D3(BJ)": 0.57, "CCSD(T)": 0.79}, "agreement": "They agree on its sign, and span 0.25 eV (46% of ωB97M-V's).", "of_which_eV": {"spin–orbit": 0.02}}, "adiabatic_electron_affinity": {"eV": {"ωB97M-V": 0.68, "PBE0-D3(BJ)": 0.74, "r²SCAN-D4": 0.86, "B2GP-PLYP-D3(BJ)": 0.69, "CCSD(T)": 0.92}, "agreement": "They agree on its sign, and span 0.24 eV (35% of ωB97M-V's).", "of_which_eV": {"zero-point": -0.01, "spin–orbit": 0.03}}, "anion's_vertical_detachment_energy": {"eV": {"ωB97M-V": 0.82, "PBE0-D3(BJ)": 0.86, "r²SCAN-D4": 0.96, "B2GP-PLYP-D3(BJ)": 0.81, "CCSD(T)": 1.01}, "agreement": "They agree on its sign, and span 0.20 eV (24% of ωB97M-V's).", "of_which_eV": {"spin–orbit": 0.01}}, "the_ion's_relaxation_from_the_neutral's_structure_in_ωB97M-V_eV": -0.14, "the_extra_electron's_orbital_in_the_relaxed_anion_in_ωB97M-V": {"percent_on": {"Rh 5s": 64, "Rh 4d": 28}, "rms_radius_Å": 2.2, "without_that_electron_it_is_a": "triplet"}}, "breaking": {"a_threshold_is": "The least energy that an electron has to bring, for two parts at rest in their lowest forms. An ion can appear later than that, since no barrier or rate of breaking is calculated, and attachment happens only at the molecule's resonances, which aren't calculated either. A negative threshold means that the step gives out energy. To break a bond into neutrals or an ion pair, an electron usually has to excite the molecule first, which can take several eV more than the energy given. Only the breaks that are listed were calculated, and another, such as one within a ligand or the loss of H2 or HX, may need less.", "breaks": [{"parts": [{"species": "Rh", "name": "rhodium atom", "spins": {"Rh": "quartet", "Rh⁺": "triplet", "Rh⁻": "triplet"}, "in_ωB97M-V_eV": {"adiabatic ionisation energy": 7.11, "adiabatic electron affinity": 1.0}}, {"species": "NH2", "name": "amino radical", "spins": {"NH2": "doublet", "NH2⁺": "triplet", "NH2⁻": "singlet"}, "in_ωB97M-V_eV": {"adiabatic ionisation energy": 11.11, "adiabatic electron affinity": 0.67}}], "thresholds": [{"bond dissociation energy at 0 K": "Rh(NH2) → Rh + NH2", "eV": {"ωB97M-V": 2.74, "PBE0-D3(BJ)": 2.5, "r²SCAN-D4": 2.57, "B2GP-PLYP-D3(BJ)": 2.49, "CCSD(T)": 2.54}, "agreement": "They agree on its sign, and span 0.25 eV (9% of ωB97M-V's).", "of_which_eV": {"zero-point": -0.11, "spin–orbit": -0.02}}, {"dissociative ionisation": "e⁻ + Rh(NH2) → Rh⁺ + NH2 + 2 e⁻", "eV": {"ωB97M-V": 9.84, "PBE0-D3(BJ)": 10.03, "r²SCAN-D4": 10.28, "B2GP-PLYP-D3(BJ)": 9.89, "CCSD(T)": 9.98}, "agreement": "They agree on its sign, and span 0.44 eV (4% of ωB97M-V's).", "of_which_eV": {"zero-point": -0.11, "spin–orbit": -0.03}, "dissociation_energy_of_Rh(NH2)⁺_into_these_in_ωB97M-V_eV": 2.33}, {"dissociative ionisation": "e⁻ + Rh(NH2) → Rh + NH2⁺ + 2 e⁻", "eV": {"ωB97M-V": 13.84, "PBE0-D3(BJ)": 13.6, "r²SCAN-D4": 13.66, "B2GP-PLYP-D3(BJ)": 13.57, "CCSD(T)": 13.67}, "agreement": "They agree on its sign, and span 0.27 eV (2% of ωB97M-V's).", "of_which_eV": {"zero-point": -0.17, "spin–orbit": -0.02}, "dissociation_energy_of_Rh(NH2)⁺_into_these_in_ωB97M-V_eV": 6.33}, {"dissociative attachment": "e⁻ + Rh(NH2) → Rh⁻ + NH2", "eV": {"ωB97M-V": 1.73, "PBE0-D3(BJ)": 1.59, "r²SCAN-D4": 1.56, "B2GP-PLYP-D3(BJ)": 1.52, "CCSD(T)": 1.41}, "agreement": "They agree on its sign, and span 0.32 eV (18% of ωB97M-V's).", "of_which_eV": {"zero-point": -0.11, "spin–orbit": -0.03}, "dissociation_energy_of_Rh(NH2)⁻_into_these_in_ωB97M-V_eV": 2.41}, {"dissociative attachment": "e⁻ + Rh(NH2) → Rh + NH2⁻", "eV": {"ωB97M-V": 2.07, "PBE0-D3(BJ)": 1.96, "r²SCAN-D4": 2.04, "B2GP-PLYP-D3(BJ)": 1.84, "CCSD(T)": 1.82}, "agreement": "They agree on its sign, and span 0.25 eV (12% of ωB97M-V's).", "of_which_eV": {"zero-point": -0.12, "spin–orbit": -0.02}, "dissociation_energy_of_Rh(NH2)⁻_into_these_in_ωB97M-V_eV": 2.74}, {"ion pair": "e⁻ + Rh(NH2) → Rh⁺ + NH2⁻ + e⁻", "eV": {"ωB97M-V": 9.17, "PBE0-D3(BJ)": 9.49, "r²SCAN-D4": 9.75, "B2GP-PLYP-D3(BJ)": 9.24, "CCSD(T)": 9.26}, "agreement": "They agree on its sign, and span 0.58 eV (6% of ωB97M-V's).", "of_which_eV": {"zero-point": -0.12, "spin–orbit": -0.03}}]}], "notes": ["In ωB97M-V the lowest dissociative ionisation here is e⁻ + Rh(NH2) → Rh⁺ + NH2 + 2 e⁻, at 9.84 eV. It's the lowest in the other methods too.", "In ωB97M-V the lowest dissociative attachment here is e⁻ + Rh(NH2) → Rh⁻ + NH2, at 1.73 eV. It's the lowest in the other methods too."]}, "structures": [{"species": "Rh(NH2)", "spin": "triplet", "⟨S²⟩_in_ωB97M-V": 2.01, "spins_relaxed": ["singlet", "triplet", "quintet"], "electronic_energies_of_other_low_spins_over_this_one_eV": {"singlet": {"ωB97M-V": 0.22, "PBE0-D3(BJ)": 0.2, "r²SCAN-D4": 0.23, "B2GP-PLYP-D3(BJ)": 0.22, "note": "This is a mixture of spins (⟨S²⟩ is 1.00 in ωB97M-V), so the pure singlet's gap may differ much. It's probably about twice as large."}}, "starts_relaxed": {"by the learned potential": 42, "by DFT": 15}, "in_ωB97X-D3(BJ)": {"parts": [{"part": "Rh", "count": 1, "Hirshfeld_charge_e": 0.2, "Hirshfeld_spin": 1.72}, {"part": "NH2", "count": 1, "distances_Å": {"Rh–N": 1.896}, "Hirshfeld_charge_e": -0.2, "Hirshfeld_spin": 0.28}], "zero_point_energy_eV": 0.634, "harmonic_wavenumbers_cm⁻¹": "177 607 648 1556 3568 3669", "atoms_Å": "Rh 0.000 0.000 0.000; N -0.066 -0.814 1.711; H 0.009 -0.314 2.585; H -0.191 -1.804 1.868"}}, {"species": "Rh(NH2)⁺", "spin": "quartet", "⟨S²⟩_in_ωB97M-V": 3.76, "spins_relaxed": ["doublet", "quartet"], "electronic_energies_of_other_low_spins_over_this_one_eV": {"doublet": {"ωB97M-V": 0.24, "PBE0-D3(BJ)": 0.27, "r²SCAN-D4": 0.27, "B2GP-PLYP-D3(BJ)": 0.25, "note": "This is a mixture of spins (⟨S²⟩ is 1.76 in ωB97M-V), so the pure doublet's gap may differ much."}}, "starts_relaxed": {"by the learned potential": 24, "by DFT": 6}, "in_ωB97X-D3(BJ)": {"parts": [{"part": "Rh", "count": 1, "Hirshfeld_charge_e": 0.81, "Hirshfeld_spin": 2.23}, {"part": "NH2", "count": 1, "distances_Å": {"Rh–N": 1.928}, "Hirshfeld_charge_e": 0.19, "Hirshfeld_spin": 0.77}], "zero_point_energy_eV": 0.652, "harmonic_wavenumbers_cm⁻¹": "520 650 693 1574 3491 3588", "atoms_Å": "Rh 0.000 0.000 0.000; N -0.073 -0.787 1.758; H 0.003 -0.266 2.630; H -0.196 -1.781 1.943"}}, {"species": "Rh(NH2)⁻", "spin": "doublet", "⟨S²⟩_in_ωB97M-V": 0.96, "spins_relaxed": ["doublet", "quartet"], "electronic_energies_of_other_low_spins_over_this_one_eV": {"quartet": {"ωB97M-V": 0.26, "PBE0-D3(BJ)": 0.18, "r²SCAN-D4": 0.21, "B2GP-PLYP-D3(BJ)": 0.12}}, "starts_relaxed": {"by the learned potential": 20, "by DFT": 6}, "in_ωB97X-D3(BJ)": {"parts": [{"part": "Rh", "count": 1, "Hirshfeld_charge_e": -0.56, "Hirshfeld_spin": 0.98}, {"part": "NH2", "count": 1, "distances_Å": {"Rh–N": 2.0}, "Hirshfeld_charge_e": -0.44, "Hirshfeld_spin": 0.02}], "zero_point_energy_eV": 0.639, "harmonic_wavenumbers_cm⁻¹": "483 627 736 1546 3419 3500", "atoms_Å": "Rh 0.000 0.000 0.000; N -0.484 -0.778 1.777; H 0.038 -0.288 2.505; H -0.142 -1.739 1.819"}}], "notes_on_the_results": {"doubts": ["In ωB97M-V, Rh(NH2)⁻ is a mixture of spins (⟨S²⟩ is 0.96, against 0.75 for a pure doublet), and no energy is corrected for that.", "The doublet of Rh lies too close to its quartet to be sure of its spin.", "In ωB97M-V, Rh(NH2)⁻ at the neutral's structure is a mixture of spins (⟨S²⟩ is 1.27, against 0.75 for a pure doublet), and no energy is corrected for that.", "In B2GP-PLYP-D3(BJ), Rh(NH2) at the anion's structure slid away from the electronic state that it started in.", "The lowest state of Rh(NH2) at the anion's structure differs from the anion's by more than one electron's orbital, so a spectrum's first strong band may be another's."]}, "run_times": ["search over shapes, conformers and spins, with the learned potential OrbMol-v2 (4 atoms): 18 s on 4 vCPUs (AMD EPYC).", "ωB97X-D3(BJ) relaxations of a neutral species, with its vibrations, and its single points in four functionals and with spin–orbit coupling, and its ions at that structure, its Hartree–Fock orbitals and its dipole in small fields, in PySCF, 3 runs (1 to 4 atoms): 36 to 459 s each on 4 vCPUs (AMD EPYC).", "CCSD(T) in a quadruple-zeta basis, in PySCF, 3 runs (4 atoms): 89 to 367 s each on 8 vCPUs (AMD EPYC).", "search over the ions' shapes, conformers and spins, with the learned potential OrbMol-v2, 2 runs (3 to 4 atoms): 16 s each on 4 vCPUs (AMD EPYC).", "ωB97X-D3(BJ) relaxations of a cation, with its vibrations, and its single points in four functionals and with spin–orbit coupling, in PySCF, 3 runs (1 to 4 atoms): 22 to 187 s each on 4 vCPUs (AMD EPYC).", "ωB97X-D3(BJ) relaxations of an anion, with its vibrations, and its single points in four functionals and with spin–orbit coupling, in PySCF, 3 runs (1 to 4 atoms): 26 to 328 s each on 4 vCPUs (AMD EPYC, Intel Xeon).", "CCSD(T) in a quadruple-zeta basis, in PySCF, 6 runs (1 to 3 atoms): 9 to 63 s each on 4 vCPUs (AMD EPYC)."]}